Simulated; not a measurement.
{"formula": "RbPd2S3", "space_group": "R-3m", "property": "refractive index and optical absorption", "method": {"name": "r²SCAN by independent particles, moved to HSE06's gap, without excitons, local fields, phonons or spin–orbit coupling", "program": "dft", "known_error": "In our tests on 54 crystals with direct gaps over 1.2 eV, it missed the refractive index measured below the gap by 3% on average, while Abbe numbers were about a quarter too high, and absorption near the edge was often only half the measured."}, "notes": ["The onsets share the error of HSE06's gap. In our tests on nine compounds of Pd, Pt or Ir without moments, none an oxide, fluoride or chloride, HSE06 missed the measured gap by 0.3 eV on average, either way.", "Coordinates of k are in the reciprocal axes of the conventional cell.", "The remaining notes are on the crystal's structure and ground state.", "The gap in r²SCAN is typically 20 to 30% too narrow, by our tests."], "structure": {"cell": {"a": 7.005, "c": 20.395}, "sites": [["Rb", "6c", 0, 0, 0.1942], ["Pd", "3a", 0, 0, 0], ["Pd", "9e", 0.5, 0, 0], ["S", "18h", 0.1633, 0.8367, 0.6068]], "relaxed_in": "r²SCAN", "starting_structure": "a calculated one from the Alexandria database"}, "values": {"refractive_index_at_long_wavelengths": 2.86, "electronic_permittivity": 8.18, "refractive_index_at_589_nm": 4.19, "refractive_index_at_589_nm_by_polarisation": {"across c": 4.73, "along c": 2.8}, "birefringence_at_long_wavelengths": 0.65, "birefringence_at_589_nm": 1.927, "abbe_number": null, "onset_of_direct_absorption_at_1_per_μm_eV": 1.87, "onset_above_band_gap_eV": 0.03, "onset_of_direct_absorption_at_10_per_μm_eV": 2.07, "direct_absorption_at_589_nm_per_μm": 15, "efficiency_of_an_ideal_solar_cell_0.5_μm_thick_by_direct_absorption_percent": 25.1}, "ground_state": {"method": "r²SCAN", "program": "dft", "energy_above_hull_meV_per_atom": 0, "magnetic_order": "none"}, "notes_on_the_results": {"notes": ["Every transition is moved up by 0.63 eV, which makes the least direct gap 1.85 eV, as in HSE06. That is also its band gap.", "The transition across r²SCAN's least direct gap, at the zone-boundary point k = (0, 0.5, 1), is weak: its Kane energy 2|p|²/m is 0.45 eV, as a mean over polarisations (0.41 across c and 0.52 along c). That is summed over the 2 transitions within about 0.03 eV of the lowest. The first transition at that point whose mean Kane energy is 1 eV or more lies 0.26 eV higher.", "The polarisations' onsets lie close together: their spread, from where one reaches 1 per μm to where all do, is 0.04 eV.", "Up to 9 eV, the mean ε₂, smoothed by 0.1 eV, has 5 peaks, of which the lowest in energy and the most prominent are 9.0 at 2.3 eV, 13 at 3.0 eV, 5.1 at 6.2 eV and 4.1 at 7.2 eV.", "Light of 589 nm lies above the direct gap, so the index there is the real part of a complex one, which we haven't tested and which can change fast with the wavelength. The mean index doesn't rise from 656 nm to 486, where it is 3.66 and 3.31, so it has no Abbe number.", "Sunlight (AM1.5G) offers 18.4 mA/cm² above the band gap of 1.85 eV, of which a film 500 nm thick on a mirror, with no reflection at its front, absorbs 17.6. With only the radiative loss of a perfect absorber with that gap, a film's efficiency would be 25.1%."]}, "run_times": {"this_property": ["HSE06 single point with band energies (12 atoms, 4×4×4 k-mesh, bands at 1 k-point): 30 s on 16 vCPUs (Intel Xeon).", "r²SCAN single point with independent-particle optics (12 atoms, 4×4×4 k-mesh, 137 bands, k·p interpolation between the k-points): 35 s on 4 vCPUs (Intel Xeon).", "r²SCAN single point with independent-particle optics (12 atoms, 4×4×4 k-mesh, 1 k-point for the optics, 39 empty bands): 12 s on 4 vCPUs (Intel Xeon).", "Together these used 11 vCPU-minutes."]}}